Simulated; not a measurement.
{"material": "amorphous Ti₁O₁.₇₁N₀.₁₉ on InAs", "family": "amorphous insulators on silicon, germanium and other cubic channels", "design": {"channel": "InAs", "host": "Ti", "guest": null, "share": 0.4, "nitrogen": 0.1}, "what": "one periodic stack of amorphous Ti₁O₁.₇₁N₀.₁₉ and InAs(001), with two interfaces", "formula": "In48Ti55As40N12O104", "method": "A stack is periodic, with two abrupt interfaces on InAs(001), and has no native oxide, interlayer, hydrogen or fixed charge. Both of the channel's faces end in In. The insulator has just enough extra anions to take the electrons of the faces' cut bonds. The insulator was melted and quenched between the faces by the learned potential PET-MAD, with every mass set to 25 u, under restraints that keep the channel whole, its back bonds free of anions, the anions apart and the film unpolarised. Then r²SCAN relaxed it for up to about eight steps at one k-point, with the channel's inner planes held, and lined up the two sides by the potentials at their atoms. The insulator's edges are medians over 6 cells of the glass alone, which PET-MAD quenched and r²SCAN relaxed. They are from PBE0 with 1/ε∞ of exact exchange, in one snapshot of PET-MAD's zero-point and 300 K vibrations. The channel's edges are HSE06's at r²SCAN's lattice, with the valence edge raised as spin–orbit coupling raises r²SCAN's. The code is our DFT code, but for the channel's lattice and spin–orbit shift and the glass's ε∞, which are VASP's.", "check_against_measurements": {"summary": "This method failed its check, against internal photoemission from one group on 12 channels and photoemission from seven groups on silicon. Between channels, a change in the insulator's conduction edge over the channel's valence edge was 0.68 eV off (root mean square), where 0.5 was allowed and predicting no change gives 0.70. A change of insulator was 0.69 eV off for electrons, against 0.64, and 0.87 for holes, against 0.92. Without silica, both were about twice as far off as predicting no change. Against internal photoemission, the conduction edges of insulators other than silica lay 0.5 eV too low on silicon, on average, and 0.5 eV too high on germanium. Barriers for holes were 0.7 eV too high on average, and Al₂O₃'s and HfO₂'s on silicon 0.9 to 2.3 eV too high. Nine of the alloy channels weren't compared, SiGe among them. The channel's gap, which the barrier for electrons subtracts, is unchecked, as are the density, the permittivity and the bonds.", "properties": {}}, "caveats": ["The potential feels no long-range field, and it sets where the ions near the interface end up, and so the interface's dipole. Melting eight pairs again in r²SCAN moved their mean barriers by up to 0.7 eV, and the standard errors leave that out.", "A stack has a gap if r²SCAN gives it over 0.3 eV at its one k-point. The others are averaged in, and the mean is unsound if they are the majority.", "By our own rule, a cell is partly crystallised if its cations' strongest Bragg peak is over half a perfect crystal's. Glassy ones have 0.15 to 0.4 of it, and some lie between.", "The hybrid's gaps of these glasses can miss those of real films by about 2 eV either way. Silica's is 9.9 eV against a measured 8.9 (Afanas'ev and Stesmans, 2000)."], "this_stack": {"electron_barrier_ev": 1.658, "hole_barrier_ev": 2.019, "r2scan_gap_at_one_k_point_ev": 1.168}, "mean_of_all_stacks": {"electron_barrier_ev": 1.742, "hole_barrier_ev": 1.933, "percent_with_a_gap": 100.0}, "partly_crystallised": false, "strongest_bragg_peak_of_the_cations": 0.197, "mean_atom_of_the_channel_faces": {"bonds_to_insulator_anions": 2.312, "bonds_to_insulator_cations": 0.438, "bonds_along_the_face": 0.0, "share_with_under_four_bonds": 0.0}, "largest_force_left_ev_angstrom": 0.108, "quench_ps": 13.8, "structure_from_learned_potential": {"lattice_angstrom": [[12.219, 0.0, 0.0], [0.0, 12.219, 0.0], [0.0, 0.0, 32.552]], "sites_fractional": [["In", 0.9945, 0.9747, 0.4617], ["In", 0.182, 0.2177, 0.4686], ["In", 0.9896, 0.5202, 0.458], ["In", 0.2207, 0.7306, 0.4911], ["In", 0.4546, 0.9963, 0.4739], ["In", 0.8049, 0.2717, 0.4709], ["In", 0.5251, 0.5108, 0.4693], ["In", 0.7455, 0.7673, 0.4651], ["As", 0.1175, 0.3792, 0.4197], ["As", 0.3587, 0.1389, 0.4264], ["As", 0.1427, 0.8603, 0.4225], ["As", 0.3691, 0.628, 0.4317], ["As", 0.6383, 0.367, 0.4262], ["As", 0.8783, 0.1208, 0.4204], ["As", 0.6029, 0.8869, 0.4243], ["As", 0.8575, 0.6377, 0.4138], ["In", 0.9982, 0.2495, 0.3729], ["In", 0.2503, 0.9988, 0.376], ["In", 0.005, 0.7542, 0.3747], ["In", 0.257, 0.5056, 0.3772], ["In", 0.5014, 0.2522, 0.3775], ["In", 0.7413, 0.9975, 0.3759], ["In", 0.4927, 0.7458, 0.378], ["In", 0.7452, 0.4941, 0.3736], ["As", 0.125, 0.125, 0.3284], ["As", 0.375, 0.375, 0.3284], ["As", 0.125, 0.625, 0.3284], ["As", 0.375, 0.875, 0.3284], ["As", 0.625, 0.125, 0.3284], ["As", 0.875, 0.375, 0.3284], ["As", 0.625, 0.625, 0.3284], ["As", 0.875, 0.875, 0.3284], ["In", 0.0, 0.0, 0.2815], ["In", 0.25, 0.25, 0.2815], ["In", 0.0, 0.5, 0.2815], ["In", 0.25, 0.75, 0.2815], ["In", 0.5, 0.0, 0.2815], ["In", 0.75, 0.25, 0.2815], ["In", 0.5, 0.5, 0.2815], ["In", 0.75, 0.75, 0.2815], ["As", 0.125, 0.375, 0.2346], ["As", 0.375, 0.125, 0.2346], ["As", 0.125, 0.875, 0.2346], ["As", 0.375, 0.625, 0.2346], ["As", 0.625, 0.375, 0.2346], ["As", 0.875, 0.125, 0.2346], ["As", 0.625, 0.875, 0.2346], ["As", 0.875, 0.625, 0.2346], ["In", 0.0, 0.25, 0.1877], ["In", 0.25, 0.0, 0.1877], ["In", 0.0, 0.75, 0.1877], ["In", 0.25, 0.5, 0.1877], ["In", 0.5, 0.25, 0.1877], ["In", 0.75, 0.0, 0.1877], ["In", 0.5, 0.75, 0.1877], ["In", 0.75, 0.5, 0.1877], ["As", 0.125, 0.125, 0.1408], ["As", 0.375, 0.375, 0.1408], ["As", 0.125, 0.625, 0.1408], ["As", 0.375, 0.875, 0.1408], ["As", 0.625, 0.125, 0.1408], ["As", 0.875, 0.375, 0.1408], ["As", 0.625, 0.625, 0.1408], ["As", 0.875, 0.875, 0.1408], ["In", 0.0001, 0.9945, 0.0937], ["In", 0.2593, 0.2431, 0.0953], ["In", 0.9996, 0.4972, 0.0943], ["In", 0.2495, 0.7491, 0.0928], ["In", 0.501, 0.002, 0.0946], ["In", 0.753, 0.2459, 0.0916], ["In", 0.4927, 0.5048, 0.0956], ["In", 0.7512, 0.752, 0.0938], ["As", 0.1252, 0.361, 0.0528], ["As", 0.3851, 0.1265, 0.0462], ["As", 0.1164, 0.8619, 0.045], ["As", 0.3668, 0.6171, 0.0443], ["As", 0.6099, 0.3752, 0.051], ["As", 0.8762, 0.1089, 0.044], ["As", 0.6314, 0.8852, 0.0466], ["As", 0.877, 0.6267, 0.0478], ["In", 0.036, 0.2127, 0.0039], ["In", 0.243, 0.0023, 0.0072], ["In", 0.0207, 0.7106, 0.9944], ["In", 0.23, 0.486, 0.0007], ["In", 0.4997, 0.2597, 0.9944], ["In", 0.7584, 0.983, 0.9878], ["In", 0.4955, 0.7588, 0.0079], ["In", 0.7225, 0.5193, 0.0107], ["O", 0.3265, 0.3257, 0.8868], ["O", 0.8656, 0.4262, 0.4894], ["Ti", 0.4412, 0.4569, 0.6413], ["O", 0.2802, 0.0566, 0.7856], ["Ti", 0.8119, 0.5044, 0.5351], ["Ti", 0.971, 0.7549, 0.5156], ["O", 0.8675, 0.6356, 0.5199], ["Ti", 0.8111, 0.7443, 0.6026], ["O", 0.9305, 0.8296, 0.9604], ["Ti", 0.8021, 0.5801, 0.7112], ["O", 0.5523, 0.9782, 0.5243], ["O", 0.5389, 0.378, 0.7479], ["Ti", 0.0335, 0.1958, 0.5395], ["O", 0.4252, 0.1862, 0.9411], ["Ti", 0.758, 0.3171, 0.8521], ["Ti", 0.7829, 0.2948, 0.9568], ["O", 0.3459, 0.035, 0.6592], ["Ti", 0.1524, 0.0558, 0.9189], ["O", 0.9052, 0.0721, 0.6826], ["O", 0.3434, 0.3571, 0.9772], ["O", 0.6836, 0.6718, 0.721], ["O", 0.663, 0.2246, 0.9771], ["O", 0.0692, 0.4938, 0.6337], ["Ti", 0.5757, 0.9156, 0.9057], ["O", 0.1507, 0.137, 0.5757], ["O", 0.4395, 0.3561, 0.602], ["O", 0.6961, 0.7938, 0.5549], ["O", 0.6325, 0.6477, 0.9826], ["O", 0.6146, 0.6141, 0.892], ["Ti", 0.646, 0.7069, 0.932], ["N", 0.5257, 0.5528, 0.589], ["O", 0.7402, 0.4635, 0.8518], ["Ti", 0.8593, 0.8324, 0.913], ["O", 0.5827, 0.066, 0.8931], ["Ti", 0.7424, 0.6067, 0.8588], ["O", 0.1348, 0.1044, 0.6615], ["O", 0.0232, 0.9283, 0.6307], ["Ti", 0.3808, 0.6521, 0.5853], ["O", 0.5049, 0.0205, 0.7282], ["O", 0.9769, 0.2296, 0.5948], ["O", 0.123, 0.7169, 0.6219], ["O", 0.1997, 0.3231, 0.6346], ["Ti", 0.6182, 0.6501, 0.5484], ["O", 0.1228, 0.2248, 0.7659], ["O", 0.7979, 0.2344, 0.636], ["O", 0.0233, 0.4482, 0.773], ["O", 0.9638, 0.8406, 0.7072], ["Ti", 0.8667, 0.1115, 0.8955], ["O", 0.7983, 0.8843, 0.6311], ["Ti", 0.0594, 0.8454, 0.7504], ["O", 0.8291, 0.0996, 0.9481], ["Ti", 0.1259, 0.0848, 0.7866], ["O", 0.0445, 0.6886, 0.7701], ["O", 0.5954, 0.4148, 0.6519], ["O", 0.7288, 0.2806, 0.7925], ["N", 0.2203, 0.8257, 0.7659], ["O", 0.8211, 0.2713, 0.9024], ["O", 0.0998, 0.3065, 0.5173], ["O", 0.8673, 0.2118, 0.5288], ["Ti", 0.2631, 0.6614, 0.8647], ["O", 0.9132, 0.32, 0.8293], ["O", 0.9797, 0.0864, 0.8131], ["Ti", 0.2099, 0.9823, 0.6486], ["O", 0.2964, 0.6557, 0.5423], ["N", 0.1132, 0.8464, 0.5308], ["O", 0.0687, 0.6489, 0.4887], ["O", 0.8646, 0.4175, 0.5756], ["Ti", 0.0297, 0.6195, 0.6564], ["O", 0.1494, 0.4166, 0.7131], ["N", 0.0843, 0.5592, 0.9726], ["N", 0.1494, 0.9629, 0.8386], ["O", 0.3135, 0.5431, 0.6277], ["O", 0.5413, 0.1772, 0.6568], ["O", 0.1359, 0.3957, 0.8411], ["Ti", 0.8707, 0.2131, 0.6886], ["Ti", 0.9106, 0.9315, 0.6665], ["O", 0.084, 0.9969, 0.7472], ["O", 0.0182, 0.0845, 0.8953], ["O", 0.7666, 0.5228, 0.663], ["Ti", 0.3976, 0.3463, 0.7398], ["O", 0.4936, 0.7496, 0.5592], ["O", 0.5745, 0.9419, 0.6138], ["O", 0.6859, 0.6828, 0.8162], ["O", 0.587, 0.8431, 0.8593], ["Ti", 0.9932, 0.44, 0.8361], ["Ti", 0.2589, 0.7275, 0.6669], ["O", 0.8569, 0.9629, 0.8801], ["N", 0.7741, 0.1408, 0.8455], ["O", 0.4709, 0.4027, 0.5157], ["O", 0.444, 0.1375, 0.8384], ["Ti", 0.9999, 0.9488, 0.8452], ["O", 0.7064, 0.9682, 0.6945], ["Ti", 0.8539, 0.1648, 0.794], ["Ti", 0.3374, 0.8455, 0.9352], ["Ti", 0.1061, 0.2115, 0.6247], ["Ti", 0.6459, 0.8758, 0.6552], ["O", 0.9775, 0.4641, 0.8927], ["O", 0.3486, 0.7558, 0.6233], ["O", 0.121, 0.6466, 0.8497], ["O", 0.9358, 0.329, 0.9731], ["N", 0.1606, 0.6165, 0.69], ["O", 0.6146, 0.6626, 0.492], ["O", 0.1478, 0.3513, 0.9397], ["Ti", 0.6623, 0.0015, 0.7466], ["O", 0.5188, 0.5931, 0.6706], ["O", 0.4117, 0.9576, 0.9051], ["O", 0.905, 0.2499, 0.746], ["Ti", 0.6448, 0.5741, 0.6359], ["O", 0.9043, 0.5972, 0.8329], ["Ti", 0.2736, 0.9042, 0.8096], ["O", 0.6622, 0.4906, 0.5298], ["O", 0.2047, 0.9209, 0.9349], ["N", 0.1635, 0.133, 0.9691], ["Ti", 0.2783, 0.2736, 0.936], ["Ti", 0.5723, 0.8801, 0.5626], ["O", 0.7412, 0.6057, 0.5851], ["O", 0.3938, 0.1972, 0.7321], ["O", 0.6679, 0.7284, 0.6368], ["O", 0.2022, 0.8601, 0.6814], ["Ti", 0.445, 0.1084, 0.6888], ["O", 0.9579, 0.5807, 0.7081], ["Ti", 0.545, 0.4013, 0.562], ["Ti", 0.188, 0.9903, 0.537], ["N", 0.7068, 0.8763, 0.9353], ["Ti", 0.0437, 0.3231, 0.7379], ["O", 0.9386, 0.7894, 0.5727], ["Ti", 0.0823, 0.8316, 0.591], ["Ti", 0.026, 0.4372, 0.9437], ["Ti", 0.5825, 0.7844, 0.8062], ["O", 0.7474, 0.4338, 0.9571], ["O", 0.8966, 0.6901, 0.641], ["O", 0.3125, 0.974, 0.5113], ["O", 0.5916, 0.0993, 0.7881], ["O", 0.3285, 0.5339, 0.856], ["Ti", 0.3195, 0.7057, 0.7662], ["O", 0.9789, 0.8045, 0.8727], ["O", 0.6124, 0.2802, 0.8614], ["O", 0.3346, 0.3645, 0.7894], ["Ti", 0.4364, 0.0656, 0.7838], ["N", 0.0908, 0.082, 0.501], ["O", 0.3557, 0.8638, 0.9898], ["O", 0.4354, 0.9283, 0.802], ["Ti", 0.8217, 0.278, 0.58], ["O", 0.9999, 0.2826, 0.6801], ["O", 0.7957, 0.6933, 0.9055], ["N", 0.8921, 0.8479, 0.4843], ["O", 0.7925, 0.0632, 0.7622], ["O", 0.7168, 0.2637, 0.7024], ["Ti", 0.1999, 0.4569, 0.6593], ["O", 0.2906, 0.7142, 0.9163], ["O", 0.2642, 0.1295, 0.8948], ["O", 0.3264, 0.7582, 0.8293], ["Ti", 0.6455, 0.2764, 0.6393], ["Ti", 0.1026, 0.5623, 0.7415], ["O", 0.5376, 0.8259, 0.6901], ["O", 0.2073, 0.9347, 0.5943], ["Ti", 0.6868, 0.3496, 0.7463], ["O", 0.4851, 0.7063, 0.7713], ["O", 0.9737, 0.8583, 0.7988], ["O", 0.7698, 0.4717, 0.7461], ["N", 0.6633, 0.2957, 0.5812], ["Ti", 1.0, 0.7069, 0.8267], ["O", 0.3605, 0.7029, 0.7103], ["Ti", 0.6175, 0.143, 0.8434], ["O", 0.5079, 0.7921, 0.9384], ["O", 0.6569, 0.8749, 0.7743], ["Ti", 0.5334, 0.6956, 0.7127], ["Ti", 0.4177, 0.1077, 0.8935], ["O", 0.2371, 0.586, 0.7702], ["Ti", 0.2824, 0.3985, 0.8409], ["O", 0.3626, 0.4105, 0.6886]]}, "structure_after_r2scan": {"lattice_angstrom": [[12.219, 0.0, 0.0], [0.0, 12.219, 0.0], [0.0, 0.0, 32.552]], "sites_fractional": [["In", 0.9994, 0.9801, 0.4613], ["In", 0.1902, 0.2194, 0.4678], ["In", 0.9959, 0.5229, 0.4565], ["In", 0.224, 0.7383, 0.4895], ["In", 0.4569, 0.9907, 0.4724], ["In", 0.8108, 0.2735, 0.4706], ["In", 0.5264, 0.5115, 0.467], ["In", 0.7508, 0.766, 0.4671], ["As", 0.1212, 0.3789, 0.4193], ["As", 0.3643, 0.1394, 0.4265], ["As", 0.1454, 0.8625, 0.422], ["As", 0.3694, 0.6291, 0.4312], ["As", 0.6417, 0.3668, 0.4259], ["As", 0.879, 0.1223, 0.4199], ["As", 0.6063, 0.8831, 0.4249], ["As", 0.8599, 0.6392, 0.4136], ["In", 0.9995, 0.251, 0.373], ["In", 0.2533, 0.0017, 0.3763], ["In", 0.0066, 0.7559, 0.3748], ["In", 0.2582, 0.5068, 0.377], ["In", 0.504, 0.2541, 0.3775], ["In", 0.7414, 0.9971, 0.3763], ["In", 0.4935, 0.7453, 0.3781], ["In", 0.7469, 0.4955, 0.3738], ["As", 0.125, 0.125, 0.3284], ["As", 0.375, 0.375, 0.3284], ["As", 0.125, 0.625, 0.3284], ["As", 0.375, 0.875, 0.3284], ["As", 0.625, 0.125, 0.3284], ["As", 0.875, 0.375, 0.3284], ["As", 0.625, 0.625, 0.3284], ["As", 0.875, 0.875, 0.3284], ["In", 0.0, 0.0, 0.2815], ["In", 0.25, 0.25, 0.2815], ["In", 0.0, 0.5, 0.2815], ["In", 0.25, 0.75, 0.2815], ["In", 0.5, 0.0, 0.2815], ["In", 0.75, 0.25, 0.2815], ["In", 0.5, 0.5, 0.2815], ["In", 0.75, 0.75, 0.2815], ["As", 0.125, 0.375, 0.2346], ["As", 0.375, 0.125, 0.2346], ["As", 0.125, 0.875, 0.2346], ["As", 0.375, 0.625, 0.2346], ["As", 0.625, 0.375, 0.2346], ["As", 0.875, 0.125, 0.2346], ["As", 0.625, 0.875, 0.2346], ["As", 0.875, 0.625, 0.2346], ["In", 0.0, 0.25, 0.1877], ["In", 0.25, 0.0, 0.1877], ["In", 0.0, 0.75, 0.1877], ["In", 0.25, 0.5, 0.1877], ["In", 0.5, 0.25, 0.1877], ["In", 0.75, 0.0, 0.1877], ["In", 0.5, 0.75, 0.1877], ["In", 0.75, 0.5, 0.1877], ["As", 0.125, 0.125, 0.1408], ["As", 0.375, 0.375, 0.1408], ["As", 0.125, 0.625, 0.1408], ["As", 0.375, 0.875, 0.1408], ["As", 0.625, 0.125, 0.1408], ["As", 0.875, 0.375, 0.1408], ["As", 0.625, 0.625, 0.1408], ["As", 0.875, 0.875, 0.1408], ["In", 0.9985, 0.9959, 0.0936], ["In", 0.2608, 0.2431, 0.0946], ["In", 0.0016, 0.4966, 0.0938], ["In", 0.2503, 0.7481, 0.0929], ["In", 0.5025, 0.0031, 0.0929], ["In", 0.7517, 0.246, 0.092], ["In", 0.493, 0.5052, 0.0951], ["In", 0.7511, 0.752, 0.0934], ["As", 0.1322, 0.3671, 0.0513], ["As", 0.3903, 0.1327, 0.0437], ["As", 0.1143, 0.8586, 0.0457], ["As", 0.3705, 0.6211, 0.0434], ["As", 0.6134, 0.3781, 0.0501], ["As", 0.8709, 0.1085, 0.044], ["As", 0.6385, 0.8868, 0.0446], ["As", 0.8804, 0.628, 0.0469], ["In", 0.0306, 0.2164, 0.0083], ["In", 0.2426, 0.0021, 0.0118], ["In", 0.0214, 0.7116, 0.9926], ["In", 0.2389, 0.4917, 0.9984], ["In", 0.5048, 0.2736, 0.9908], ["In", 0.7817, 0.9636, 0.9862], ["In", 0.4984, 0.7637, 0.0064], ["In", 0.7253, 0.523, 0.0094], ["O", 0.339, 0.3408, 0.8781], ["O", 0.8694, 0.4299, 0.487], ["Ti", 0.4457, 0.4589, 0.6369], ["O", 0.2885, 0.0596, 0.7788], ["Ti", 0.8159, 0.5082, 0.5325], ["Ti", 0.975, 0.7584, 0.5142], ["O", 0.8634, 0.6415, 0.5156], ["Ti", 0.815, 0.7449, 0.6014], ["O", 0.9221, 0.8418, 0.9613], ["Ti", 0.8096, 0.5876, 0.7083], ["O", 0.5533, 0.9783, 0.5237], ["O", 0.5494, 0.3913, 0.7439], ["Ti", 0.047, 0.1995, 0.5396], ["O", 0.4399, 0.205, 0.9351], ["Ti", 0.7615, 0.3201, 0.8502], ["Ti", 0.79, 0.3113, 0.954], ["O", 0.363, 0.0407, 0.6558], ["Ti", 0.151, 0.0651, 0.9237], ["O", 0.9083, 0.0786, 0.6799], ["O", 0.3556, 0.3741, 0.9715], ["O", 0.6901, 0.6782, 0.7175], ["O", 0.6699, 0.2463, 0.9729], ["O", 0.0741, 0.498, 0.6316], ["Ti", 0.5759, 0.9153, 0.9036], ["O", 0.1581, 0.1409, 0.576], ["O", 0.4476, 0.3544, 0.5991], ["O", 0.701, 0.7944, 0.5511], ["O", 0.6394, 0.654, 0.9814], ["O", 0.6212, 0.62, 0.8893], ["Ti", 0.653, 0.7118, 0.9309], ["N", 0.5276, 0.5535, 0.5859], ["O", 0.7517, 0.4669, 0.8501], ["Ti", 0.8625, 0.8375, 0.9101], ["O", 0.5858, 0.0664, 0.8914], ["Ti", 0.7472, 0.6107, 0.8578], ["O", 0.1455, 0.1047, 0.6607], ["O", 0.0141, 0.9322, 0.6286], ["Ti", 0.3845, 0.6555, 0.5832], ["O", 0.5267, 0.0273, 0.7236], ["O", 0.9865, 0.2371, 0.5938], ["O", 0.1259, 0.7237, 0.6214], ["O", 0.2068, 0.3266, 0.6332], ["Ti", 0.6203, 0.6513, 0.5468], ["O", 0.1328, 0.2323, 0.7661], ["O", 0.8103, 0.2471, 0.6343], ["O", 0.0295, 0.4526, 0.771], ["O", 0.9671, 0.8445, 0.7061], ["Ti", 0.8698, 0.1122, 0.8947], ["O", 0.8013, 0.8851, 0.6273], ["Ti", 0.0628, 0.8511, 0.7494], ["O", 0.8291, 0.0902, 0.9455], ["Ti", 0.1334, 0.0881, 0.784], ["O", 0.0501, 0.6937, 0.7685], ["O", 0.6007, 0.4198, 0.648], ["O", 0.7371, 0.2896, 0.7903], ["N", 0.2267, 0.8281, 0.7619], ["O", 0.8259, 0.2721, 0.9004], ["O", 0.1129, 0.3092, 0.5168], ["O", 0.8797, 0.2167, 0.5275], ["Ti", 0.275, 0.6733, 0.8623], ["O", 0.9204, 0.3205, 0.8273], ["O", 0.9858, 0.0897, 0.8105], ["Ti", 0.2261, 0.9895, 0.6468], ["O", 0.3015, 0.662, 0.5399], ["N", 0.1117, 0.8522, 0.5305], ["O", 0.0729, 0.6522, 0.4879], ["O", 0.8754, 0.4247, 0.5728], ["Ti", 0.0351, 0.6237, 0.6543], ["O", 0.1558, 0.4219, 0.711], ["N", 0.0905, 0.5611, 0.9697], ["N", 0.1575, 0.9711, 0.8326], ["O", 0.3174, 0.543, 0.6235], ["O", 0.5599, 0.1771, 0.6525], ["O", 0.1428, 0.4128, 0.8379], ["Ti", 0.8797, 0.2197, 0.6872], ["Ti", 0.9051, 0.9349, 0.667], ["O", 0.0883, 0.0022, 0.7445], ["O", 0.0227, 0.0814, 0.8933], ["O", 0.7722, 0.5244, 0.6614], ["Ti", 0.4101, 0.3523, 0.7355], ["O", 0.4989, 0.7534, 0.559], ["O", 0.5838, 0.9446, 0.6133], ["O", 0.6956, 0.6873, 0.8143], ["O", 0.5814, 0.8453, 0.8563], ["Ti", 0.9949, 0.4453, 0.8348], ["Ti", 0.2628, 0.7341, 0.6652], ["O", 0.8587, 0.9653, 0.876], ["N", 0.7793, 0.1437, 0.8427], ["O", 0.4772, 0.3997, 0.513], ["O", 0.4431, 0.134, 0.8365], ["Ti", 0.0087, 0.9563, 0.8441], ["O", 0.7316, 0.9525, 0.6948], ["Ti", 0.8638, 0.1738, 0.7927], ["Ti", 0.3356, 0.853, 0.9349], ["Ti", 0.1122, 0.2164, 0.6255], ["Ti", 0.6532, 0.8742, 0.6541], ["O", 0.9828, 0.4627, 0.8915], ["O", 0.3518, 0.7588, 0.6216], ["O", 0.1328, 0.6612, 0.8478], ["O", 0.9438, 0.332, 0.9712], ["N", 0.1671, 0.6192, 0.6876], ["O", 0.6097, 0.6615, 0.4908], ["O", 0.1584, 0.3501, 0.9354], ["Ti", 0.6767, 0.0037, 0.7446], ["O", 0.5226, 0.5968, 0.6673], ["O", 0.4133, 0.9625, 0.9049], ["O", 0.9144, 0.259, 0.744], ["Ti", 0.6498, 0.5728, 0.6337], ["O", 0.9172, 0.5998, 0.8316], ["Ti", 0.2817, 0.9104, 0.8043], ["O", 0.6674, 0.4914, 0.5277], ["O", 0.2048, 0.9256, 0.9318], ["N", 0.1426, 0.1162, 0.9756], ["Ti", 0.2969, 0.2932, 0.9274], ["Ti", 0.5795, 0.8823, 0.562], ["O", 0.7443, 0.6067, 0.5833], ["O", 0.4117, 0.2023, 0.7288], ["O", 0.6698, 0.7301, 0.6339], ["O", 0.2102, 0.8681, 0.6792], ["Ti", 0.4629, 0.1143, 0.6852], ["O", 0.9658, 0.5839, 0.7062], ["Ti", 0.5514, 0.4012, 0.559], ["Ti", 0.1926, 0.9879, 0.5354], ["N", 0.7096, 0.8737, 0.9309], ["Ti", 0.0543, 0.3278, 0.737], ["O", 0.9419, 0.7837, 0.5712], ["Ti", 0.0803, 0.8395, 0.5915], ["Ti", 0.0362, 0.436, 0.9417], ["Ti", 0.5907, 0.7871, 0.8036], ["O", 0.7614, 0.452, 0.9533], ["O", 0.8974, 0.6914, 0.6412], ["O", 0.3129, 0.958, 0.5073], ["O", 0.5991, 0.1003, 0.7875], ["O", 0.341, 0.548, 0.8497], ["Ti", 0.3267, 0.7088, 0.7638], ["O", 0.9868, 0.8125, 0.8718], ["O", 0.6169, 0.2815, 0.8582], ["O", 0.3407, 0.3736, 0.7834], ["Ti", 0.4456, 0.0706, 0.7802], ["N", 0.0998, 0.0849, 0.4999], ["O", 0.3557, 0.869, 0.9892], ["O", 0.4439, 0.9315, 0.7949], ["Ti", 0.8358, 0.2846, 0.5778], ["O", 0.0129, 0.2818, 0.6783], ["O", 0.8049, 0.6958, 0.9034], ["N", 0.897, 0.8527, 0.4835], ["O", 0.7999, 0.0781, 0.7581], ["O", 0.7271, 0.2745, 0.7007], ["Ti", 0.205, 0.4631, 0.6573], ["O", 0.2992, 0.7189, 0.9148], ["O", 0.2679, 0.1444, 0.9006], ["O", 0.3363, 0.7691, 0.8261], ["Ti", 0.6588, 0.2829, 0.6361], ["Ti", 0.1069, 0.5667, 0.7399], ["O", 0.5421, 0.8294, 0.6888], ["O", 0.2086, 0.9381, 0.5932], ["Ti", 0.6971, 0.3602, 0.7443], ["O", 0.4939, 0.7085, 0.7686], ["O", 0.9773, 0.863, 0.7977], ["O", 0.7801, 0.4828, 0.745], ["N", 0.6743, 0.2987, 0.5786], ["Ti", 0.0083, 0.7137, 0.8252], ["O", 0.3657, 0.7048, 0.7081], ["Ti", 0.6243, 0.1418, 0.8425], ["O", 0.5131, 0.7954, 0.9375], ["O", 0.6702, 0.8813, 0.7748], ["Ti", 0.5387, 0.6974, 0.71], ["Ti", 0.4207, 0.1111, 0.8917], ["O", 0.242, 0.5905, 0.7681], ["Ti", 0.2882, 0.4162, 0.8337], ["O", 0.3698, 0.4144, 0.6855]]}, "definitions": "The barrier for holes is the channel's valence edge less the insulator's, and that for electrons is the insulator's conduction edge less the channel's. By our own rule, the glass's valence edge passes over one filled level for every 20 anions, which in oxides usually puts it 0.2 to 0.7 eV under the highest, and with nitrogen can put it further. Its conduction edge passes over up to as many empty levels that are spread over fewer than ten atoms.", "run_times": ["r²SCAN and HSE06 on the channel's crystal in our DFT code (8 atoms): 52 s on 16 vCPUs (AMD EPYC).", "melt, quench and vibrations of the glass with PET-MAD, 6 runs (105 atoms): 2,280 to 2,873 s each on 4 vCPUs (AMD EPYC).", "r²SCAN relaxation of the glass in our DFT code, 6 runs (105 atoms): 161 to 489 s each on 16 vCPUs (AMD EPYC).", "levels of the glass in our DFT code, once with HSE06 and twice with dielectric-dependent PBE0, 6 runs (105 atoms): 326 to 529 s each on 16 vCPUs (AMD EPYC, Intel Xeon).", "melt and quench of the insulator on the channel with PET-MAD, 10 runs (259 atoms): 923 to 1,930 s each on 16 vCPUs (AMD EPYC).", "r²SCAN relaxation of the stack in our DFT code, 10 runs (259 atoms): 457 to 975 s each on 16 vCPUs (Intel Xeon)."]}